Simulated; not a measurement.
{"material": "amorphous Zn₄₅In₃₄Sn₂₁ oxide", "nominal_atomic_percent": {"In": 14.29, "O": 57.98, "Sn": 8.82, "Zn": 18.91}, "how_its_cells_were_made": "The learned potential PET-MAD-S 1.6 cooled 6 melts of about 99 atoms (starting temperature 3200 to 4000 K) at 71 to 240 K/ps, with its pressure corrected to DFT's, to 45% of their starting temperature, and then to 300 K in a few ps. VASP, in r²SCAN+rVV10 without spin, then relaxed each glass's atoms and volume at 0 K. Springs kept the hot anions from pairing. So fast a quench leaves more disorder than a real glass has, and the composition may really crystallise or unmix.", "cell": "Number 6 of 6. One cell's values scatter about the glass's.", "atoms_in_the_cell": {"In": 14, "O": 57, "Sn": 9, "Zn": 18}, "structure": {"method": "A learned potential's quench, last relaxed in r²SCAN+rVV10 by our DFT code.", "cubic_cell_side_angstrom": 10.688, "positions_angstrom": {"In": [[1.66, 9.1, 7.26], [4.0, 6.41, 9.14], [0.47, 6.01, 4.24], [4.17, 0.17, 4.04], [6.41, 5.28, 0.93], [9.55, 7.92, 10.04], [6.09, 1.47, 1.4], [9.72, 3.29, 4.79], [1.48, 1.35, 9.75], [9.64, 5.01, 1.35], [7.84, 7.02, 6.27], [1.2, 1.05, 5.26], [9.2, 0.4, 2.45], [3.49, 5.53, 3.59]], "O": [[7.85, 7.05, 0.56], [3.04, 10.35, 5.82], [9.76, 6.59, 2.8], [8.4, 4.32, 10.31], [7.7, 3.43, 4.98], [3.65, 5.08, 7.51], [5.39, 10.38, 7.86], [5.42, 3.32, 0.56], [6.69, 8.9, 2.07], [4.9, 1.88, 3.01], [10.36, 1.56, 3.78], [4.02, 9.27, 2.72], [9.62, 9.13, 1.24], [8.05, 9.58, 9.38], [7.37, 2.04, 9.1], [7.77, 4.51, 2.26], [2.72, 0.16, 8.47], [2.78, 3.88, 2.51], [2.03, 4.88, 5.11], [1.03, 9.63, 3.63], [0.08, 6.3, 0.06], [0.68, 7.66, 5.83], [2.99, 2.39, 6.07], [7.24, 4.46, 7.29], [5.56, 1.07, 5.5], [7.37, 0.84, 3.51], [5.73, 9.21, 4.93], [2.82, 5.46, 10.6], [4.82, 8.1, 10.18], [3.92, 7.36, 4.6], [0.9, 5.35, 7.98], [5.84, 5.38, 9.57], [2.12, 8.82, 0.5], [5.05, 6.26, 2.25], [2.58, 1.98, 0.68], [0.04, 4.06, 3.03], [1.91, 6.74, 2.83], [5.86, 6.68, 6.71], [0.15, 10.38, 6.42], [9.4, 5.62, 5.46], [2.02, 3.1, 8.79], [0.06, 3.33, 0.37], [3.36, 8.03, 7.8], [0.02, 8.97, 8.63], [5.44, 10.63, 0.16], [10.13, 1.16, 9.04], [0.36, 2.79, 6.26], [8.26, 0.91, 6.61], [8.13, 1.49, 1.01], [0.28, 0.82, 1.23], [4.98, 4.27, 4.71], [5.25, 2.75, 7.61], [8.81, 9.43, 3.89], [7.24, 7.03, 4.07], [8.82, 6.86, 8.2], [8.3, 9.05, 6.44], [2.36, 1.41, 3.58]], "Sn": [[8.45, 7.98, 2.44], [9.05, 2.41, 10.21], [5.48, 7.91, 3.35], [5.35, 4.69, 6.63], [1.18, 2.43, 2.17], [1.92, 3.97, 6.96], [7.32, 10.42, 5.21], [9.32, 10.28, 7.87], [4.16, 1.06, 7.06]], "Zn": [[2.42, 8.4, 3.75], [1.79, 6.92, 0.88], [6.32, 2.46, 4.19], [7.42, 2.55, 7.09], [6.62, 0.25, 9.23], [10.44, 6.5, 7.14], [4.11, 9.47, 8.99], [6.61, 8.64, 0.06], [3.49, 3.71, 0.67], [1.1, 4.68, 9.78], [7.75, 5.44, 8.89], [0.88, 9.67, 1.66], [4.6, 8.13, 6.29], [7.67, 5.14, 4.04], [10.37, 9.06, 4.93], [3.9, 9.43, 0.8], [3.5, 2.93, 4.14], [5.81, 3.33, 9.37]]}}, "density": {"method": "The volume that VASP's r²SCAN+rVV10 gave after the learned potential's quench.", "known_error": "It was 4% from the measured density (root mean square) in 45 oxide glasses and dense films.", "g_per_cm3": 6.48}, "thermal_conductivity": {"method": "Calculated by the harmonic theory of Allen and Feldman, in r²SCAN+rVV10 without spin, by our plane-wave PAW DFT code. That relaxed the cell's atoms again at its volume, to 0.003 eV/Å, and found its force constants by perturbation theory, at 500 eV and Γ. They were interpolated to 4×4×4 wavevectors, with the long-ranged forces of the Born charges. A mode's diffusivity sums its couplings to the others by the heat flux, and we gave that sum's delta function a Gaussian's standard deviation of 1 meV, which is four spacings of the lower half of the modes. The modes have Bose–Einstein statistics, and the structure is frozen at every temperature. Anharmonicity, the long free paths of sound waves, any electrons' heat and a film's interfaces are left out.", "known_error": "It usually reads low, and it failed its check on films. For about 55 bulk oxide glasses at room temperature, it gave a median 0.8 of the measured value, and 0.65 to 1.1 for eight in ten. About a quarter of those were measured as diffusivities, which we multiplied by our own heat capacities. For 19 oxide and nitride films the median was 0.8 too, but that range was 0.5 to 1.6, and it predicted the changes between one laboratory's films no better than assuming none. In–Zn and In–Ga–Zn oxides read 0.45 to 0.75, and no oxide of Hf or Zr could be checked. Other temperatures are nearly unchecked, and the cold values can be much lower still, as Si₃N₄'s was at 100 K.", "at_300_k_w_per_m_k": 0.814, "along_x_y_and_z_at_300_k_w_per_m_k": [0.835, 0.794, 0.813], "by_temperature_w_per_m_k": {"100 K": 0.461, "150 K": 0.604, "200 K": 0.702, "250 K": 0.769, "300 K": 0.814, "400 K": 0.868, "500 K": 0.897, "600 K": 0.914}}, "dielectric_response": {"method": "Perturbation theory in r²SCAN+rVV10 by our DFT code, on a shifted 2×2×2 mesh, with the ions' part from the harmonic modes at Γ. One soft mode can dominate that part in a cell.", "known_error": "These weren't themselves checked against measurements. In 356 oxide cells both constants were a median 2% above those of a method in VASP, whose static constant erred by about 25% against measured oxides. That one was 1.6 to 1.8 times too high for five of nine films with much La or Zr, and only 0.4 to 0.6 of the four highest measured constants, those of Nb₂O₅, SrTa₂O₆, LaLuO₃ and a bismuth borate.", "electronic_dielectric_constant": 4.48, "static_dielectric_constant": 16.9, "mean_born_charges_e": {"In": 3.33, "O": -2.12, "Sn": 4.01, "Zn": 2.13}}, "notes_on_the_results": {"remarks": ["1 of the 6 melts showed Bragg peaks at first, and ended amorphous only when cooled again, faster."]}, "run_times": ["r²SCAN+rVV10 relaxation, perturbation theory with a field and Allen–Feldman sums in our DFT code (98 atoms): 677 s on 16 vCPUs (AMD EPYC)."]}